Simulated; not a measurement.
{"formula": "CuZnF4", "space_group": "Cmmm", "property": "magnetic ordering temperature, exchange couplings and magnons", "method": {"name": "r²SCAN+U (U = 3 eV on Cu) fit to collinear orders' energies, with a classical Monte Carlo", "program": "The DFT code and UppASD 6.0.2", "known_error": "Our tests had too few crystals with such spins to give its error."}, "notes": ["These values belong to the calculated collinear order, which may well not be the real one, and another order would have others.", "The couplings are from the energies of collinear orders, with the relaxed crystal held. 20 runs were made, in cells of up to 24 atoms. The k-meshes have 32 to 72 points.", "The Curie–Weiss temperature is much rougher than an ordering temperature, and can have the wrong sign where couplings compete.", "With the same couplings, quantum spins S would have mean-field and Curie–Weiss temperatures (S + 1)/S times as large as these classical ones.", "With a U the couplings and magnons may still be too strong. Classical spins order too low, which can hide that in the temperature.", "The remaining notes are on the crystal's structure and ground state.", "In our tests on five chlorides and bromides, the gap in r²SCAN with a U was up to 1.5 eV too narrow. We have tested no fluoride, whose gap may be several eV too narrow.", "r²SCAN+U can choose the wrong magnetic order, or give one to a crystal that really has none."], "caution": "Some of these results are doubtful; see the notes after them.", "structure": {"cell": {"a": 6.573, "b": 6.41, "c": 3.222}, "sites": [["Cu", "2a", 0, 0, 0], ["Zn", "2c", 0.5, 0, 0.5], ["F", "4h", 0.2018, 0, 0.5], ["F", "4i", 0, 0.2961, 0]], "relaxed_in": "r²SCAN+U (U = 3 eV on Cu)", "starting_structure": "a calculated one from the Open Quantum Materials Database"}, "values": {"neel_temperature_K": null}, "ground_state": {"method": "r²SCAN+U", "program": "dft", "energy_above_hull_meV_per_atom": 14, "magnetic_order": "antiferromagnetic"}, "notes_on_the_results": {"notes": ["Without a U, this fit gave KCuF₃ five times its measured temperature, so with spins on Cu none of the figures below is given as a value.", "They are fitted to E = −Σ J e·e over pairs of unit vectors, so a positive J favours parallel spins. There are 7 couplings, out to 7.2 Å, which take in those of longer bonds. Of the couplings, 1 is too small to tell from none, and taken as none. The fit misses the energies by 0.00 meV per spin, where those energies span 2.1 meV per spin. The spins are Cu 1.0 μB, by the orders' net moments.", "The chief couplings in meV, each with the first atom's number of such neighbours and how their spins lie: Cu–Cu +0.14 (2 at 3.22 Å, parallel), −0.10 (4 at 4.59 Å, half opposed), −0.12 (8 at 5.61 Å, half opposed), −0.65 (2 at 6.41 Å, opposed), −0.01 (2 at 6.44 Å, parallel), −0.02 (4 at 7.17 Å, opposed).", "All of one atom's couplings add up to: Cu +1.63 meV. In such a sum each counts as positive where it favours this order. In the model, parallel spins lie 2.1 meV per spin above this order, with the structure held.", "Cooled in UppASD, the model ends in a spiral or canted state, 0.09 meV per spin below this order. That gain is 9.4% of the cooled state's energy. In that state the Cu–Cu pairs at 5.61 Å that are parallel in this order have a mean cosine of −0.22, and the Cu–Cu pairs at 5.61 Å that are opposed in this order have a mean cosine of −0.31.", "In a classical Monte Carlo (UppASD) the cooled state orders at 3.7 K, against 6.9 K in mean field. That state isn't the collinear order that was calculated. The Curie–Weiss temperature is −9.5 K for these classical spins."]}, "run_times": {"this_property": ["r²SCAN+U single point, 20 runs (spin-polarised): from 8 s (12 atoms, 4×4×4 k-mesh) to 30 s (24 atoms, 32 k-points) on 4 vCPUs (AMD EPYC), summing to 5.5 min.", "UppASD, classical Heisenberg Monte Carlo temperature scan with the model's ground state (2 spins and 22 couplings per cell, supercells of some thousands of spins): 51 s on 16 vCPUs (AMD EPYC).", "Together these used 36 vCPU-minutes."]}}